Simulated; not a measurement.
{"formula": "CaNiIn5", "space_group": "P4/mmm", "property": "surface energy and work function", "of": {"face": "(0 0 1)", "terminations": ["2 In, with Ni at 1.46 Å beneath it as cut", "CaIn, with 2 In at 2.28 Å beneath it as cut"]}, "method": {"name": "r²SCAN on a slab", "program": "dft", "known_error": "In our r²SCAN tests, work functions were 0.2 eV too low on average and up to 0.7 (37 faces of 16 crystals), and five elements' mean surface energies within 21% of measurement; compounds' are untested."}, "notes": ["The surface stress is rough: in our test on one face of a metal, it went from 0.8 to 1.9 N/m with the mesh and the thickness.", "The cut breaks 18.8 Ca–In (3.24 Å) and 18.8 In–In (3.24 Å) bonds per nm², for the two new faces together.", "The slab's two sides differ, so its energy and stress are their means, and any pair of numbers is in the order of the terminations.", "The slab is bare and stoichiometric. A learned potential (PET-OMat) chose its cut and starting positions, from which r²SCAN relaxed it, with its middle held. A reconstruction may have been missed, and no other thickness was tried."], "structure": {"cell": {"a": 4.607, "c": 7.479}, "sites": [["Ca", "1a", 0, 0, 0], ["Ni", "1b", 0, 0, 0.5], ["In", "1c", 0.5, 0.5, 0], ["In", "4i", 0, 0.5, 0.3052]], "relaxed_in": "r²SCAN", "starting_structure": "a calculated one from the Alexandria database", "slab": {"atoms": 14, "thickness_A": 15.0, "surface_cell": {"a": 4.61, "b": 4.61, "gamma": 90.0}}}, "values": {"mean_surface_energy_J_per_m2": 0.63, "work_function_eV": [4.15, 3.13], "mean_tensile_surface_stress_averaged_over_directions_N_per_m": 1.7, "outer_atoms_move_out_from_slab_middle_A": [{"In": 0.09}, {"In": -0.15, "Ca": 0.09}]}, "ground_state": {"method": "r²SCAN", "program": "dft", "energy_above_hull_meV_per_atom": 18, "magnetic_order": "none"}, "run_times": {"this_property": ["The learned potential PET-OMat, first guess at the structure, which DFT may not use (7 atoms): 8 s on 4 vCPUs (Intel Xeon).", "The learned potential PET-OMat, screening and relaxations of candidate slabs, 3 runs (at most 112 atoms): from 29 s (1 face) to 2.8 min (13 faces) on 16 vCPUs, summing to 4.0 min.", "r²SCAN relaxation in a fixed cell, 4 runs (cell with vacuum): from 19 s (14 atoms, 64 k-points, 4 steps) to 3.2 min (42 atoms, 24 k-points, 4 steps) on 16 vCPUs (Intel Xeon), summing to 7.1 min.", "r²SCAN single point, 4 runs: from 27 s (14 atoms, 720 k-points) to 1.9 min (42 atoms, 48 k-points, cell with vacuum) on 16 vCPUs (Intel Xeon), summing to 4.5 min.", "r²SCAN single point, 4 runs: from 37 s (7 atoms, 1,296 k-points) to 81 s (7 atoms, 1,458 k-points) on 4 vCPUs (Intel Xeon), summing to 4.1 min.", "Together these used 4.4 vCPU-hours.", "These runs were for 4 cuts of its faces together."]}}